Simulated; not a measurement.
{"formula": "CrIrTe4", "space_group": "C2/m", "property": "one free layer's structure and bands, and the energy to peel it off the crystal", "method": {"name": "r²SCAN+rVV10", "program": "dft", "known_error": "Layers with moments or a Hubbard U are all but untested against measurement, and in our tests of r²SCAN+rVV10 on others its exfoliation energies lay within the wide scatter of measurements for three crystals and 35% under the one measurement for a fourth, and of gapless layers only graphene has been compared, whose work function it put 0.3 eV too low."}, "notes": ["Energies are for each Å² that the layer has in the crystal.", "The layer's values leave out spin–orbit coupling.", "The free layer keeps the order of spins that it has within the crystal, though the crystal as a whole is antiferromagnetic, and no other was tried.", "r²SCAN can give a metal moments that the real one lacks, so the layer's may be false, and so may the bands that it has with them.", "The shortest contact between the crystal's layers is Te–Te.", "The layer was relaxed with about 14 Å of vacuum between its images, keeping its symmetry, and wasn't tested for distortions or unstable vibrations. Its cell is converged to about 0.3% by its stress, with any steps made between relaxations in fixed cells.", "The space group and the ground state are the bulk crystal's, as are the sizes of the errors in the later notes, though their warnings about the method hold for the layer too.", "The remaining notes are on the crystal's structure and ground state.", "r²SCAN+rVV10 can give a metal moments that are too large, or that the real one lacks, and can choose the wrong order."], "caution": "Some of these results are doubtful; see the notes after them.", "structure": {"free_layer": {"layer_group_in_its_standard_setting": "p2/m11", "cell": {"a": 3.779, "b": 6.274, "gamma": 90.0}, "columns": ["element", "x", "y", "height_Å", "moment_within_its_sphere_μB"], "atoms": [["Cr", 0.0, 0.0, 0.0, 2.95], ["Ir", 0.5, 0.5, 0.0, 0.09], ["Te", 0.5, 0.1631, -1.646, -0.08], ["Te", 0.0, 0.6563, -1.593, -0.04], ["Te", 0.0, 0.3437, 1.593, -0.04], ["Te", 0.5, 0.8369, 1.646, -0.08]], "relaxed_in": "r²SCAN+rVV10"}, "bulk_crystal": {"cell": {"a": 13.281, "b": 3.938, "c": 6.677, "beta": 120.06}, "sites": [["Cr", "2a", 0, 0, 0], ["Ir", "2d", 0, 0.5, 0.5], ["Te", "4i", 0.126, 0, 0.4677], ["Te", "4i", 0.3713, 0, 0.0385]], "relaxed_in": "r²SCAN+rVV10", "starting_structure": "a calculated one from the Alexandria database"}}, "values": {"exfoliation_energy_meV_per_Å2": 29.5, "exfoliation_energy_meV_per_atom": 129, "exfoliation_energy_without_relaxing_the_layer_meV_per_Å2": 41.2, "exfoliation_energy_from_a_better_stacking_meV_per_Å2": 30.4, "layer_band_gap_eV": 0.0, "layer_states_at_fermi_level_per_eV_per_atom": 0.43, "layer_work_function_eV": 5.23, "layer_magnetic_order": "ferromagnetic", "layer_net_moment_μB_per_formula_unit": 2.87, "layer_thickness_between_outermost_nuclei_Å": 3.29, "layer_strain_when_freed_percent": {"least": -6.0, "greatest": -4.0}, "layer_spacing_in_the_crystal_Å": 5.75, "shortest_contact_between_layers_Å": 3.56}, "ground_state": {"method": "r²SCAN+rVV10", "program": "dft", "energy_above_hull_meV_per_atom": 66, "magnetic_order": "antiferromagnetic"}, "notes_on_the_results": {"notes": ["By an estimate from runs of rigid layers, the crystal would gain 0.9 meV/Å² by sliding its layers to another stacking.", "The layer's energy falls unusually far as it relaxes. That may mean that its electrons have settled in another state than the crystal's, and then its values are false."]}, "run_times": {"this_property": ["r²SCAN+rVV10 single point, 11 runs (spin-polarised): from 19 s (6 atoms, 135 k-points, cell with vacuum) to 3.6 min (12 atoms, 756 k-points) on 16 vCPUs, summing to 18 min.", "r²SCAN+rVV10 relaxation in a fixed cell, 7 runs (6 atoms, 126 k-points, spin-polarised, cell with vacuum): from 15 s (5 steps) to 24 s (6 steps) on 16 vCPUs (AMD EPYC), summing to 2.3 min.", "r²SCAN+rVV10 single point with band energies (6 atoms, 135 k-points, bands at 168 k-points, spin-polarised, cell with vacuum): 24 s on 16 vCPUs (AMD EPYC).", "Together these used 5.6 vCPU-hours."]}}